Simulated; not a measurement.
{"formula": "NaZr2VF11", "space_group": "C2/m", "property": "electronic permittivity and Born charges", "method": {"name": "HSE06 perturbation theory, with the ions held, on the structure from r²SCAN+U (U = 1 eV on V), in its magnetic order", "program": "dft", "known_error": "In our tests of HSE06 on 15 magnetic insulators, beside four in which it gave no value or didn't finish, the electronic permittivity was typically 6% from the measured one, and no crystal's mean error was much over 10%, except in two compounds of Eu, whose values were 20 and 51% too high."}, "notes": ["The indices and the reflectance, at normal incidence, hold well below the gap and above the vibrations, and the polarisability is by Clausius and Mossotti's relation. A single permittivity is a mean over directions, and the single index and the reflectance follow from the mean electronic permittivity. The principal indices are listed lowest first, and the birefringence is their spread.", "Tensors have x along a and y in the plane of a and b, and a Born tensor is that of the atom at its site's listed position, with a row for each direction of the field. An element's sites are numbered in the structure's order.", "The remaining notes are on the crystal's structure and ground state.", "In our tests on five chlorides and bromides, the gap in r²SCAN with a U was up to 1.5 eV too narrow. We have tested no fluoride, whose gap may be several eV too narrow.", "r²SCAN+U can choose the wrong magnetic order, or give one to a crystal that really has none."], "caution": "Some of these results are doubtful; see the notes after them.", "structure": {"cell": {"a": 9.19, "b": 6.764, "c": 7.808, "beta": 116.34}, "sites": [["Na", "2a", 0, 0, 0], ["Zr", "4i", 0.4966, 0, 0.7662], ["V", "2c", 0, 0, 0.5], ["F", "2d", 0, 0.5, 0.5], ["F", "4g", 0, 0.329, 0], ["F", "4i", 0.2511, 0, 0.6479], ["F", "4i", 0.2658, 0, 0.1068], ["F", "8j", 0.0125, 0.2064, 0.3077]], "relaxed_in": "r²SCAN+U (U = 1 eV on V)", "starting_structure": "a calculated one from the Materials Project"}, "values": {"electronic_permittivity": 2.2, "refractive_index": 1.48, "principal_refractive_indices": [1.478, 1.482, 1.491], "birefringence": 0.013, "reflectance_below_the_gap": 0.038, "electronic_polarisability_Å3_per_formula_unit": 14.9, "electronic_permittivity_tensor": [[2.22, 0, 0.02], [0, 2.2, 0], [0.02, 0, 2.19]], "born_charges_e": [{"site": "Na", "mean": 1.18, "tensor": [[1.2, 0, 0.04], [0, 1.24, 0], [0.07, 0, 1.08]]}, {"site": "Zr", "mean": 4.68, "tensor": [[4.66, 0, -0.18], [0, 4.45, 0], [-0.14, 0, 4.93]]}, {"site": "V", "mean": 2.22, "tensor": [[2.22, 0, 0.03], [0, 2.33, 0], [0.02, 0, 2.12]]}, {"site": "F1", "mean": -1.25, "tensor": [[-0.99, 0, 0.92], [0, -0.63, 0], [0.84, 0, -2.15]]}, {"site": "F2", "mean": -1.16, "tensor": [[-0.81, 0, 0.49], [0, -0.94, 0], [0.54, 0, -1.74]]}, {"site": "F3", "mean": -1.18, "tensor": [[-2.02, 0, -0.67], [0, -0.59, 0], [-0.67, 0, -0.93]]}, {"site": "F4", "mean": -1.11, "tensor": [[-1.7, 0, -0.49], [0, -0.66, 0], [-0.54, 0, -0.96]]}, {"site": "F5", "mean": -1.15, "tensor": [[-0.67, -0.26, 0.18], [-0.25, -1.87, 0.54], [0.17, 0.46, -0.91]]}]}, "ground_state": {"method": "r²SCAN+U", "program": "dft", "energy_above_hull_meV_per_atom": 0, "magnetic_order": "antiferromagnetic"}, "notes_on_the_results": {"notes": ["The structure's stability wasn't tested in HSE06. In r²SCAN+U a vibration at Γ is imaginary, at 51i cm⁻¹."]}, "run_times": {"this_property": ["HSE06 single point (30 atoms, 15 k-points, spin-polarised): 2.0 min on 16 vCPUs (Intel Xeon).", "HSE06 DFPT permittivity and Born charges with their ground state (30 atoms, 15 k-points, further k-points of its own for the field's response, spin-polarised): 15 min on 32 vCPUs (Intel Xeon).", "Together these used 8.6 vCPU-hours."]}}